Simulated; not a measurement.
{"formula": "YIrGa", "space_group": "Pnma", "property": "relaxed structure and formation energy", "method": {"name": "r²SCAN", "program": "our DFT code", "known_error": "On alloys and other crystals with few anions or none in our tests, it missed measured formation enthalpies by 0.05 eV per atom and volumes by 1.5% on average."}, "notes": ["A learned potential took the relaxation's first steps, and DFT finished it. No distortion of lower symmetry was looked for, except any that an order of spins or orbitals brings, so the crystal may be unstable against one.", "The values with spin–orbit coupling rest on a further run, with no atom moved. All the others leave it out. In our tests on six compounds, our DFT code and VASP differed by 0.01 eV per atom on average in the coupling's effect on the formation energy.", "The hull is built from a list of measured and predicted phases of these elements, in the same method. Most of those were relaxed by a learned potential and then loosely by DFT, which in a few left the potential's cell as it was.", "In our tests the cohesive energies of 22 transition metals missed by 0.4 eV per atom on average, and a compound carries its elements' errors in proportion.", "The states at the Fermi level are averaged over about 0.1 eV.", "The formation energy is relative to hcp Y (ferromagnetic in r²SCAN, unlike the real metal; the moments lower it by about 40 meV per atom), fcc Ir and α-Ga.", "Our list of phases has no other structure of this formula, so none was compared."], "values": {"formation_energy_eV_per_atom": -0.944, "energy_above_hull_meV_per_atom": 0, "cohesive_energy_eV_per_atom": 5.64, "band_gap_eV": 0.0, "states_at_fermi_level_per_eV_per_atom": 0.54, "unenhanced_sommerfeld_coefficient_mJ_per_K2_per_mol_of_atoms": 1.28, "density_g_per_cm3": 10.25, "volume_Å3_per_atom": 18.95, "magnetic_order": "none", "formation_energy_with_spin_orbit_eV_per_atom": -0.931, "band_gap_with_spin_orbit_eV": 0.0, "states_at_fermi_level_with_spin_orbit_per_eV_per_atom": 0.55, "dimensions_of_bonding": 3, "is_polar": false, "nearest_neighbours_Å": {"Ir–Ga": 2.6, "Y–Ir": 2.87}, "neighbours": {"Y": "5 Ir (1 at 2.87, 2 at 3.01 and 2 at 3.02 Å), 6 Ga at 3.08 to 3.21 Å and 4 Y (2 at 3.55 and 2 at 3.64 Å)", "Ir": "4 Ga (3 at 2.60 and 1 at 2.65 Å) and 5 Y (1 at 2.87, 2 at 3.01 and 2 at 3.02 Å)", "Ga": "4 Ir (3 at 2.60 and 1 at 2.65 Å) and 6 Y at 3.08 to 3.21 Å"}, "shortest_distances_of_other_pairs_Å": {"Ga–Ga": 3.24}, "lowest_mixture_of_other_formulas": [{"formula": "Y6Ir5Ga7", "space_group": "P6_3/mcm", "share_of_atoms": 0.75, "formation_energy_eV_per_atom": -0.924, "structure_is_by_analogy": true}, {"formula": "Y2Ir3Ga", "space_group": "R-3m", "share_of_atoms": 0.25, "formation_energy_eV_per_atom": -0.897, "structure_is_by_analogy": true}], "energy_above_that_mixture_meV_per_atom": -26}, "structure": {"cell": {"a": 6.841, "b": 4.309, "c": 7.711}, "sites": [["Y", "4c", 0.0215, 0.25, 0.1891], ["Ir", "4c", 0.2733, 0.25, 0.8914], ["Ga", "4c", 0.1578, 0.25, 0.5701]], "relaxed_in": "r²SCAN", "before_relaxation": {"source": "a calculated one from the Materials Project", "space_group": "Pnma", "cell": {"a": 6.832, "b": 4.311, "c": 7.725}, "sites": [["Y", "4c", 0.0215, 0.25, 0.1889], ["Ir", "4c", 0.272, 0.25, 0.8904], ["Ga", "4c", 0.1569, 0.25, 0.5692]]}}, "notes_on_the_results": {"notes": ["The relaxed crystal is itself among the listed phases, one from the Materials Project, and the Materials Project or the COD lists a sample in its space group.", "No lower state came from starting with parallel or opposed spins."]}, "run_times": {"relaxation_and_ground_state": ["Our DFT code, r²SCAN single point, 8 runs (12 atoms): from 9 s (144 k-points, light settings) to 2.9 min (144 k-points, spin-polarised, light settings) on 4 vCPUs (Intel Xeon), summing to 11 min.", "Our DFT code, r²SCAN single point, 2 runs: 16 s (12 atoms, 400 k-points) and 29 s (24 atoms, 72 k-points, spin-polarised, light settings) on 16 vCPUs (Intel Xeon).", "Our DFT code, r²SCAN single point (24 atoms, 72 k-points, spin-polarised, light settings): 8 s on one H100 GPU.", "Our DFT code, r²SCAN relaxation (12 atoms, 168 k-points, 7 steps): 3.3 min on 4 vCPUs (Intel Xeon Platinum 8375C).", "Our DFT code, r²SCAN single point with band energies (12 atoms, 210 k-points, bands at 184 k-points): 1.9 min on 4 vCPUs (Intel Xeon Platinum 8259CL).", "Our DFT code, r²SCAN single point with density of states (12 atoms, 108 k-points, 864-point k-mesh for the density of states): 51 s on 4 vCPUs (Intel Xeon Platinum 8375C).", "Our DFT code, r²SCAN+SOC single point with density of states (12 atoms, 108 k-points, 864-point k-mesh for the density of states): 11 s on one H100 GPU.", "Together these used 81 vCPU-minutes and 19 s of an H100."]}}